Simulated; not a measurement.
{"title": "A matched pair for the selective deposition of Ru: Ru(tmm)(CO)₃, with SiMe₃(NMe₂) as the inhibitor, on oxidised TiN and on SiO₂", "precursor": "Ru(tmm)(CO)₃ [tricarbonyl(trimethylenemethane)ruthenium]", "inhibitor": "SiMe₃(NMe₂) [(dimethylamino)trimethylsilane]", "co-reactant": "H₂ [hydrogen]", "series": ["Selective deposition: Ru(tmm)(CO)₃ [tricarbonyl(trimethylenemethane)ruthenium], after SiMe₃(NMe₂) [(dimethylamino)trimethylsilane], on two surfaces. The first is each member in turn, and the second is amorphous SiO₂ with 4.1 OH per nm²", "Selective deposition: Ru(tmm)(CO)₃ [tricarbonyl(trimethylenemethane)ruthenium], after each inhibitor, on two surfaces. The first is TiN(111), with a full layer of O in the places of the next N, and H on one O in three, and the second is amorphous SiO₂ with 4.1 OH per nm²"], "method": "Plane-wave PAW DFT, on periodic slabs. Learned potentials quenched any glass and proposed the poses and paths, and r²SCAN+rVV10 refined the lowest, so it gives the structures, bond lengths and charges. The other functionals' energies are single points on those structures, with hybrids only where the slab has a gap. A lower pose or path may exist, and only a few sorts of first reaction were searched. On a layer those were up to three sorts at what is left of the surface, and one attack on the inhibitor.", "known_errors": "Such calculations failed our test of whether they predict a measured selectivity. A kinetic rule, which we fixed beforehand, turned their energies into a call of growth on one surface, on the other, or with no selectivity. It was right for 22 of 50 published cases (44%), where always saying “no selectivity” is right for 25. Of the 25 selective cases it got 6 and had 3 backwards, and it called 9 of the other 25 selective. Where all the functionals agreed it was right for 19 of 38. On 24 further cases it got 11, as does that same guess. This tests the slabs, the energies and that rule together, and says nothing of any one energy's accuracy. The simpler comparisons of rates that are given here weren't tested themselves, and neither they nor the methods' agreement should be read as a forecast of whether or where a film grows. Each surface is one small, ideal patch, which is taken to stay as it is. A rate is that of the most reactive site that was found, however scarce, so a face with few such sites can seem as reactive as one with many. Steps, grain boundaries, dirt, later reactions, the precursor's decomposition in the gas and the growth of nuclei are left out, so a ratio of first steps' rates isn't a film's selectivity. This method's transition states missed our check against measurements: r²SCAN+rVV10 put 18 of 19, mostly of small molecules on silicon and metals, lower against the gas than experiments do, and was off by 0.38 eV on average (76% of their mean size, or 3.7 decades in a rate at 250 °C), and rev-vdW-DF2 by 0.30 eV (59%). A second check judged r²SCAN+rVV10's mean errors by pass marks that we fixed beforehand. Its measurements are mostly of small molecules, and its desorptions mostly of weakly bound ones, near 200 K. The 55 free-energy barriers to desorption from metals were 22% off, mostly too high, which passes, but is no better than guessing one value for all (rev-vdW-DF2 was 30% off, mostly too low, and misses). Without Au and Ag r²SCAN+rVV10's error is 32%, which would miss. The 31 on bare oxides and graphite were 18% off, which passes (rev-vdW-DF2 was 29% off, and misses). The 20 prefactors of desorption were 1.5 decades off, mostly too high, which only just passes, but is no better than guessing one value for all. The 16 free-energy barriers to a first reaction on metals were 26% off, mostly too low, which misses (rev-vdW-DF2 was 26% off, mostly too low, and misses). The 14 free-energy barriers to a layer's decomposition on metals were 51% off, mostly too high, which misses, and is no better than guessing one value for all (rev-vdW-DF2 was 50% off, and misses). The worst was four times too high, in a perfect layer that left its fragments no free site, and 3 more layers gave no value. The 10 chances that a precursor reacts at a collision were 4.2 decades off, too high in 8, which misses, and is no better than guessing one value for all (rev-vdW-DF2 was 4.0 decades off, too high in 8, and misses). About half of those references are our estimates from the dose that saturates a face, whereas the calculation is for its best site. The 12 chances that H₂ or CH₄ reacts at a collision with a metal were 1.6 decades off, too high in 12, which passes (rev-vdW-DF2 was 1.0 decades off, too high in 10, and passes). The 43 full layers' densities were 27% off, which misses. On metals the outcome was right for 42 of 43 molecules that react on heating, and 18 of 27 that leave whole, which misses. Another 5 of its slowest cases hadn't ended. No rate was checked for a precursor of Mo, Ru or Hf, on a native oxide, or for any precursor on a layer. Our oxidised TiN ends in a closed, ordered layer, in which each O is bonded to three Ti, with no terminal OH or open Ti. In r²SCAN+rVV10 at 250 °C, eight inhibitors reacted 3 to 26 decades more slowly on it than on our amorphous TiO₂, so a real, disordered oxide on TiN may be far more reactive. The SiO₂ slab isn't in its lowest form. The values here count from the slab as it was prepared, unless they say otherwise.", "definitions": "Energies are electronic ones, in eV, with no zero-point term. A binding energy, a top and a reaction energy count from the surface and the molecule apart, and are negative where they lie lower. A reaction's top is its highest saddle, or what stands in for one, and its products may lie higher still. Its barrier is that top above the whole molecule's bound state, as it's given. No barrier was searched between that state and the gas or a path's start, so the desorption barrier is taken as the binding's size. A reaction's values are those of the site where its path was followed, and its product may lie lower at another. A table of the fastest reaction's rates takes each method's own fastest at each temperature. But on a layer each reaction's way in from the gas was followed too, and gives the top where it's the harder step. A layer's loss counts from the intact layer, with any co-reactant apart. It's that of one of the better-held molecules, so a weaker one may go sooner, and the last ones later. A method that has no value for it is given r²SCAN+rVV10's in the fates. Those and the uptakes are a freshly dosed layer's, before any co-reactant. A star marks what is bound to the surface, and ·H a molecule or ligand that has taken up a hydrogen.", "rates": {"about": "Rates are by transition-state theory, from each named method's energies on r²SCAN+rVV10's structures, with a value for each temperature. The spread is the range of the methods' logarithms. rev-vdW-DF2 and optB88-vdW are close kin, so their agreement shows little. Gases are ideal, with their translation, rigid rotation, symmetry number and spin. Calculated vibrations are r²SCAN+rVV10's harmonic ones, of the whole molecule and of the surface's light atoms that it engages. A small imaginary one counts as real, and any under 50 cm⁻¹ is raised to that. Estimated vibrations come from a rule of ours, which turns a gas's rigid motions into soft vibrations and is fitted to calculated ones, so their prefactors are only typical ones. On 919 calculated states, most of them outside that fit, it misses the free energy's thermal part by 12% on average (about 13-fold in a rate at 280 °C), and by far more with bulky ligands, so it's shifted to match a like calculated state where there is one. For a bulky precursor that is bonded or reacting on an insulator's layer, that shift instead comes from fits of ours to how tightly its structure is held, made on about 4,000 calculated states. With each face left out in turn, they miss those states' thermal part by 5% on average (about threefold in a rate at 250 °C). They're less sure in the most crowded states, and at a top that is no saddle. Every site is taken to cover 0.2 nm², to match the calculated one, to ignore its neighbours and to trap each molecule that strikes it while it's empty. Desorption follows from that by detailed balance. “At once” marks a constant over kT/h, about 10¹³ s⁻¹, where this theory fails and no spread is given. A reaction's rate is how fast an unreacted site is converted for good, if that were its only reaction. A product can fall back until its by-product leaves, or until a further step uses it up, which is assumed to take a second. Only the time that a site spends unreacted is counted, so a rate can exceed that step's. A layer's group that leaves as a molecule counts as lost only once it's in the gas. The rate includes the wait for a molecule, so it can't exceed the collisions, and methods that all reach that limit may still differ on the barrier. Tunnelling, other conformers and a weakly bound molecule's free gliding are left out, so the spread isn't the whole error. These are single steps on an ideal face, and not rates of growth.", "celsius": [150, 250, 350], "pressures_Pa": {"precursor": 10, "inhibitor": 100, "co-reactant": 100}}, "surfaces": {"oxidised TiN": {"is": "TiN(111), with a full layer of O in the places of the next N, and H on one O in three", "note": "The full, ordered layer is an idealised ending.", "work_function_eV": {"r²SCAN+rVV10": 3.53}}, "SiO₂": {"is": "amorphous SiO₂ with 4.1 OH per nm²", "note": "This is one patch of 1.5 nm² of one glass, whose sites differ from each other and from other patches'. It has strained small rings, and hollows about 5 Å deep.", "its_form_here": "These are the values of another form of the surface, 0.02 eV below the prepared one in r²SCAN+rVV10, to which it relaxed once a molecule was taken off.", "slab's_band_edges_from_the_vacuum_eV": {"r²SCAN+rVV10": {"highest_filled": -7.92, "lowest_empty": -1.73}, "HSE06-D3(BJ)": {"highest_filled": -8.86, "lowest_empty": -1.55}}}}, "precursor_on_the_clean_surfaces": {"SiO₂": {"whole_molecule": {"held_by": "1 hydrogen bond between its O and the face's H", "shortest_distances_Å": {"its O to the face's H": 2.04}, "bader_charge_of_the_bound_molecule_e": 0.04, "binding_energy_eV": {"r²SCAN+rVV10": -0.86, "rev-vdW-DF2": -0.73, "optB88-vdW": -1.06, "HSE06-D3(BJ)": -0.93, "ωB97M-V": -0.89, "spread": "0.33 eV (38%)"}, "vibrations": "calculated", "desorption": {"log10_prefactor_per_second_at_250_C": 17.6, "log10_rate_constant_per_second": {"r²SCAN+rVV10": [8.8, 10.5, 11.6], "rev-vdW-DF2": [10.3, 11.7, 12.7], "optB88-vdW": [6.3, 8.5, 9.9], "HSE06-D3(BJ)": [7.9, 9.8, 11.0], "ωB97M-V": [8.4, 10.2, 11.4], "spread": [4.0, 3.2, 2.8]}}}, "fastest_reaction_by_r²SCAN+rVV10_at_250_C": {"equation": "O–H* + Ru(tmm)(CO)₃ → O–Ru(CO)₃(tmm·H)*", "doubts": ["Some of these results are doubtful; see the notes after them."], "sort": "addition of the face's O–H to its tmm ligand and its Ru", "lengths_at_its_top_Å": {"O–H, parting": 1.51, "H–C, forming": 1.3, "Ru–O, forming": 3.41}, "bader_charge_of_the_gas's_atoms_at_its_end_e": 0.73, "vibrations": "calculated", "log10_prefactor_per_second_at_250_C": 12.0, "notes_on_the_results": {"doubts": ["By r²SCAN+rVV10 at 250 °C its product mostly falls back, so its rate rests on the assumed further step, and would be higher if that is quicker.", "Its reaction energy is that of a lower form of the product, to which no way was calculated."]}}, "other_reactions": [{"equation": "Ru(tmm)(CO)₃ → Ru(tmm)(CO)₂* + CO", "doubts": ["Some of these results are doubtful; see the notes after them."], "r²SCAN+rVV10": {"reaction_energy_with_the_by_product_in_the_gas_eV": 0.93}, "notes_on_the_results": {"doubts": ["Its saddle is very loose, or another motion's."]}}]}}, "inhibitor_on_the_clean_surfaces": {"oxidised TiN": {"cell": "0.93 nm², 112 atoms before the gas, 3×3 k-points and 540 eV", "whole_molecule": {"held_by": "1 hydrogen bond between its N and the face's H", "shortest_distances_Å": {"its N to the face's H": 1.49}, "its_most_stretched_bond": "Si–N, by 3%", "bader_charge_of_the_bound_molecule_e": 0.13, "binding_energy_eV": {"r²SCAN+rVV10": -1.21, "rev-vdW-DF2": -1.12, "optB88-vdW": -1.33, "spread": "0.21 eV (17%)"}, "vibrations": "calculated", "desorption": {"log10_prefactor_per_second_at_250_C": 18.3, "log10_rate_constant_per_second": {"r²SCAN+rVV10": [4.7, 7.3, 9.1], "rev-vdW-DF2": [5.7, 8.2, 9.8], "optB88-vdW": [3.3, 8.1]}}}, "fastest_reaction_by_r²SCAN+rVV10_at_250_C": {"equation": "O–H* + SiMe₃(NMe₂) → O–SiMe₃* + HNMe₂", "doubts": ["Some of these results are doubtful; see the notes after them."], "sort": "exchange of its NMe₂ with the face's O–H", "lengths_at_its_top_Å": {"O–H, parting": 1.8, "H–N, forming": 1.02, "Si–O, forming": 1.97}, "reaction_energy_with_the_by_product_in_the_gas_eV": {"r²SCAN+rVV10": -0.77, "optB88-vdW": -0.8}, "desorption_barrier_of_the_by_product_eV": {"r²SCAN+rVV10": 0.53, "rev-vdW-DF2": 0.46, "optB88-vdW": 0.61, "spread": "0.15 eV (28%)"}, "vibrations": "calculated", "log10_prefactor_per_second_at_250_C": 9.9, "notes_on_the_results": {"doubts": ["One of its bonds parts where no saddle was located, so its saddle is that of another stage."]}}}, "SiO₂": {"whole_molecule": {"held_by": "1 hydrogen bond between its N and the face's H", "shortest_distances_Å": {"its N to the face's H": 1.61}, "its_most_stretched_bond": "Si–N, by 3%", "bader_charge_of_the_bound_molecule_e": 0.12, "binding_energy_eV": {"r²SCAN+rVV10": -1.08, "rev-vdW-DF2": -1.06, "optB88-vdW": -1.3, "HSE06-D3(BJ)": -1.18, "ωB97M-V": -1.06, "spread": "0.24 eV (22%)"}, "vibrations": "calculated", "desorption": {"log10_prefactor_per_second_at_250_C": 18.4, "log10_rate_constant_per_second": {"r²SCAN+rVV10": [6.5, 8.8, 10.3], "rev-vdW-DF2": [6.8, 9.0, 10.5], "optB88-vdW": [4.0, 6.7, 8.6], "HSE06-D3(BJ)": [5.4, 7.9, 9.6], "ωB97M-V": [6.9, 9.1, 10.6], "spread": [2.9, 2.4, 2.0]}}}, "fastest_reaction_by_r²SCAN+rVV10_at_250_C": {"equation": "O–H* + SiMe₃(NMe₂) → O–SiMe₃* + HNMe₂", "doubts": ["Some of these results are doubtful; see the notes after them."], "sort": "exchange of its NMe₂ with the face's O–H", "lengths_at_its_top_Å": {"O–H, parting": 2.16, "H–N, forming": 1.02, "Si–O, forming": 1.93}, "reaction_energy_with_the_by_product_in_the_gas_eV": {"r²SCAN+rVV10": -0.99, "rev-vdW-DF2": -0.92, "optB88-vdW": -1.02, "HSE06-D3(BJ)": -1.01, "ωB97M-V": -1.0, "spread": "0.10 eV (10%)"}, "desorption_barrier_of_the_by_product_eV": {"r²SCAN+rVV10": 0.51, "rev-vdW-DF2": 0.47, "HSE06-D3(BJ)": 0.54, "ωB97M-V": 0.54}, "vibrations": "calculated", "log10_prefactor_per_second_at_250_C": 12.1, "notes_on_the_results": {"doubts": ["An approximate top stands in for its transition state, so its rate is rough.", "Its top is a saddle that a separate search of ours found, and wasn't converged again here."]}}}}, "inhibitor_layers": {"oxidised TiN": {"no_layer": "No layer was built, since by r²SCAN+rVV10 the whole molecule leaves within a second even at 100 °C, and no reaction that was found would leave a lasting product within an hour at 1 kPa and up to 400 °C."}, "SiO₂": {"form": "a layer of SiC₃H₉ from SiMe₃(NMe₂), held by Si–O bonds, in place of some of the face's H (SiMe₃(NMe₂) + H* → SiC₃H₉* + C₂H₇N)", "molecules_in_the_cell": 4, "molecules_per_nm2": 2.8, "height_Å": 3.1, "bonds_to_the_face": {"Si–O": {"for_each_molecule": 1.0, "mean_Å": 1.67}}, "share_of_the_face_hidden_from_above": 0.79, "widest_opening_from_above_Å": 3.2, "widest_opening_with_one_missing_Å": 5.1, "face's_protons_left_in_the_cell": {"O–H": 2}, "energy_of_adding_the_first_eV": {"r²SCAN+rVV10": -1.06, "rev-vdW-DF2": -0.97, "optB88-vdW": -1.11, "HSE06-D3(BJ)": -1.12, "ωB97M-V": -1.06, "spread": "0.15 eV (14%)"}, "loss_by_heat": {"equation": "C₃H₉OSi* + H* → C₃H₁₀OSi", "doubts": ["Some of these results are doubtful; see the notes after them."], "reaction_energy_with_the_by_product_in_the_gas_eV": {"r²SCAN+rVV10": 2.16, "rev-vdW-DF2": 1.95, "optB88-vdW": 2.21, "HSE06-D3(BJ)": 2.31, "ωB97M-V": 2.17, "spread": "0.36 eV (17%)"}, "vibrations": "calculated and estimated", "log10_rate_per_molecule_per_second": {"r²SCAN+rVV10": [-5.6, -1.4, 1.1], "rev-vdW-DF2": [-3.7, -0.4, 1.9], "optB88-vdW": [-6.0, -1.5, 1.2], "HSE06-D3(BJ)": [-7.2, -2.5, 0.2], "ωB97M-V": [-5.7, -1.7, 0.8], "spread": [3.5, 1.7]}, "notes_on_the_results": {"doubts": ["Its top has no imaginary vibration among the atoms that were moved, so it's very flat, or needs more of the face to move.", "A path with a saddle 0.28 eV lower was passed over, for its poorer product or its other stages.", "The step C₃H₉OSi* + H* → C₃H₁₀OSi uses up a cell's 2 remaining acidic H, so by itself it can take at most 2 of its 4 molecules, and only thins the layer.", "The layer is crowded, in that its weakest molecule gains 0.4 eV less than a lone one in r²SCAN+rVV10. Any one molecule's loss can relieve that, so a fast loss may only thin the layer."]}}, "loss_by_H₂": {"equation": "C₃H₉Si* + H₂ → C₃H₁₀Si + H*", "doubts": ["Some of these results are doubtful; see the notes after them."], "reaction_energy_with_the_by_product_in_the_gas_eV": {"rev-vdW-DF2": 1.13, "optB88-vdW": 1.4, "HSE06-D3(BJ)": 1.21, "ωB97M-V": 1.29}, "vibrations": "calculated", "log10_rate_per_molecule_per_second": {"rev-vdW-DF2": [-24.9, -19.4], "optB88-vdW": [-25.6, -20.0, -16.1], "HSE06-D3(BJ)": [-25.7, -16.2], "ωB97M-V": [-27.4, -21.4, -17.4]}, "notes_on_the_results": {"doubts": ["The layer is crowded, in that its weakest molecule gains 0.4 eV less than a lone one in r²SCAN+rVV10. Any one molecule's loss can relieve that, so a fast loss may only thin the layer."]}}}}, "precursor_on_a_full_layer": {"SiO₂": {"note": "These take the layer as given, though r²SCAN+rVV10 doesn't show it to stay at 350 °C.", "not_searched": ["No attack on the inhibitor was searched, since none of the usual sorts suits it and this precursor."], "whole_molecule": {"held_by": "no bond or hydrogen bond, going by distances", "shortest_distances_Å": {"its O to the face's Si": 3.42}, "height_of_its_Ru_above_the_undisturbed_layer's_highest_heavy_atom_Å": 1.5, "bader_charge_of_the_bound_molecule_e": -0.02, "binding_energy_eV": {"r²SCAN+rVV10": -0.53, "rev-vdW-DF2": -0.45, "optB88-vdW": -0.72, "HSE06-D3(BJ)": -0.57, "ωB97M-V": -0.59, "spread": "0.27 eV (51%)"}, "vibrations": "estimated", "desorption": {"log10_rate_constant_per_second": {"r²SCAN+rVV10": [12.6, "at once", "at once"], "rev-vdW-DF2": ["at once", "at once", "at once"], "optB88-vdW": [10.3, 11.7, 12.6], "HSE06-D3(BJ)": [12.1, "at once", "at once"], "ωB97M-V": [11.8, 12.9, "at once"]}}}, "other_reactions": [{"equation": "O–H* + Ru(tmm)(CO)₃ → O–Ru(CO)₃(tmm·H)*", "doubts": ["Some of these results are doubtful; see the notes after them."], "r²SCAN+rVV10": {"reaction_energy_eV": 1.49}, "notes_on_the_results": {"doubts": ["At 250 °C its product mostly falls back.", "Its saddle wasn't followed down to the reactants and the products."]}}]}}, "precursor_on_a_layer_with_one_molecule_missing": {"SiO₂": {"note": "These take the layer as given, though r²SCAN+rVV10 doesn't show it to stay at 350 °C.", "not_searched": ["No attack on the inhibitor was searched, since none of the usual sorts suits it and this precursor."], "whole_molecule": {"held_by": "no bond or hydrogen bond, going by distances", "shortest_distances_Å": {"its H to the face's Si": 3.04}, "height_of_its_Ru_above_the_undisturbed_layer's_highest_heavy_atom_Å": 0.5, "bader_charge_of_the_bound_molecule_e": -0.01, "binding_energy_eV": {"rev-vdW-DF2": -0.52, "optB88-vdW": -0.85, "HSE06-D3(BJ)": -0.64, "ωB97M-V": -0.72}, "vibrations": "estimated", "desorption": {"log10_prefactor_per_second_at_250_C": 17.6, "log10_rate_constant_per_second": {"r²SCAN+rVV10": [11.0, 12.3, "at once"], "rev-vdW-DF2": [12.6, "at once", "at once"], "optB88-vdW": [8.8, 10.5, 11.6], "HSE06-D3(BJ)": [12.4, "at once"], "ωB97M-V": [10.4, 11.8, 12.7]}}}, "fastest_reaction_by_r²SCAN+rVV10_at_250_C": {"equation": "O–H* + Ru(tmm)(CO)₃ → O–Ru(CO)₃(tmm·H)*", "doubts": ["Some of these results are doubtful; see the notes after them."], "sort": "addition of the face's O–H to its tmm ligand and its Ru", "lengths_at_its_top_Å": {"O–H, parting": 1.6, "H–C, forming": 1.22, "Ru–O, forming": 3.1}, "reaction_energy_eV": {"rev-vdW-DF2": 0.03, "optB88-vdW": -0.38, "HSE06-D3(BJ)": -0.05, "ωB97M-V": -0.35}, "vibrations": "estimated", "log10_prefactor_per_second_at_250_C": 12.5, "notes_on_the_results": {"doubts": ["By r²SCAN+rVV10 at 250 °C its product mostly falls back, so its rate rests on the assumed further step, and would be higher if that is quicker."]}}, "other_reactions": [{"equation": "Ru(tmm)(CO)₃ → Ru(tmm)(CO)₂* + CO", "r²SCAN+rVV10": {"reaction_energy_with_the_by_product_in_the_gas_eV": 1.1}}]}}}